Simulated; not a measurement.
{"formula": "SrPdO(AsO4)", "space_group": "C2/c", "property": "altermagnetism and spin splitting", "method": {"name": "r²SCAN", "program": "dft", "known_error": "Its classing of a given order agreed with a second analysis for all 137 antiferromagnets in our tests, and r²SCAN overstated the largest splitting by 40% in the one metal that we set against photoemission (Yang et al., arXiv:2405.12575)."}, "notes": ["These values belong to the calculated collinear order, which may well not be the real one, and another order would have others.", "The remaining notes are on the crystal's structure and ground state.", "r²SCAN can choose the wrong magnetic order, or give one to a crystal that really has none."], "caution": "Some of these results are doubtful; see the notes after them.", "values": {"is_altermagnet": true, "largest_spin_moment_within_a_sphere_μB": 0.22, "wave_type": "d", "mean_splitting_in_the_top_1_eV_of_filled_states_eV": 0.03, "mean_splitting_in_the_bottom_1_eV_of_empty_states_eV": 0.024, "largest_splitting_in_those_filled_states_eV": 0.163, "is_clearly_below_other_sorts_of_order": false, "best_other_order_less_best_altermagnet_meV_per_magnetic_atom": -0.3}, "structure": {"cell": {"a": 7.273, "b": 9.362, "c": 6.825, "beta": 103.35}, "sites": [["Sr", "4e", 0, 0.3621, 0.25], ["Pd", "4a", 0, 0, 0], ["As", "4e", 0, 0.7132, 0.25], ["O", "4e", 0, 0.0867, 0.25], ["O", "8f", 0.1273, 0.3931, 0.9282], ["O", "8f", 0.1362, 0.1792, 0.636]], "relaxed_in": "r²SCAN", "starting_structure": "a calculated one from the Alexandria database"}, "ground_state": {"method": "r²SCAN", "program": "dft", "energy_above_hull_meV_per_atom": 71, "magnetic_order": "antiferromagnetic"}, "notes_on_the_results": {"notes": ["In the calculated order, spins are opposed in all of the Pd–Pd pairs at 3.41 Å. The real crystal's pattern can be another.", "It is an altermagnet, of d-wave type. No translation or inversion takes one spin's atoms to the other's, but a twofold rotation does. So the two spins' bands are split, with a sign that changes across two surfaces through Γ. Of the orders that were searched, the best that isn't an altermagnet lies within 4 meV per Pd of it, which is too close to rank. That compares the best order of each sort on the structure and k-points of the search's rougher runs, and so leaves out what each gains by relaxing. An order that alternates from cell to cell is no altermagnet. For each of the 5 distinct ways to double the cell, the one that is most like this order was also run, with no atom moved from this order's own relaxed structure. The lowest of those, which alternates across the (010) planes, lies within 4 meV per Pd of it, which is too close to rank. The energy that is given for the best other order counts the lowest of the doubled cells too.", "The splittings leave out spin–orbit coupling, and are between each band and the same band of the other spin at its k-point. A mean splitting is over a mesh of 1,009 k-points that is skewed to keep off the planes where symmetry allows no splitting. The largest splitting found in the top 1 eV of the filled states is 0.16 eV, between −0.18 and −0.02 eV from the valence top, at a point near k = (0.48, 0.32, 0.07). Bands are paired in order of energy, which understates a splitting where they cross. Here k is in the reciprocal axes of the conventional cell.", "The remaining notes are on the crystal's structure and ground state.", "In r²SCAN, a gap as narrow as this crystal's is often half the real one, or less."]}, "run_times": {"this_property": ["r²SCAN single point with band energies (16 atoms, 432 k-points, bands at 504 k-points, spin-polarised): 68 s on 16 vCPUs (AMD EPYC).", "r²SCAN single point, 6 runs (spin-polarised): from 27 s (16 atoms, 192 k-points) to 75 s (32 atoms, 96 k-points) on 16 vCPUs (AMD EPYC), summing to 4.5 min.", "Together these used 91 vCPU-minutes."]}}